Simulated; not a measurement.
{"formula": "Co2CrTe6", "space_group": "R3", "property": "plasma frequency and Fermi velocity", "method": {"name": "r²SCAN", "program": "The DFT code and BoltzTraP2 26.3.1", "known_error": "In our tests on 28 metals, its plasma frequencies missed the measured ones by 13% in the median and were mostly too high, most of all in the magnets Fe and FeSn, at 1.7 and 2.6 times the measured."}, "notes": ["BoltzTraP2 interpolated the bands from 1836 irreducible k-points. The sums over the Fermi surface are at 300 K, without spin–orbit coupling. The plasma frequency is Drude's, unscreened. All electrons are taken to have one mean free path λ, which isn't calculated. Correlations that make electrons heavier are left out.", "These are the figures of the magnetic order that is given, and can change much with that order.", "The remaining notes are on the crystal's structure and ground state.", "r²SCAN can give a metal moments that are too large, or that the real one lacks, and can choose the wrong order."], "structure": {"cell": {"a": 6.685, "c": 16.272}, "sites": [["Co", "3a", 0, 0, 0], ["Co", "3a", 0, 0, 0.1764], ["Cr", "3a", 0, 0, 0.5005], ["Te", "9b", 0.0083, 0.3458, 0.9257], ["Te", "9b", 0.0002, 0.646, 0.4223]], "relaxed_in": "r²SCAN", "starting_structure": "a calculated one from the Alexandria database"}, "values": {"plasma_frequency_eV": 1.52, "rms_fermi_velocity_1e5_m_per_s": 1.95, "resistivity_times_mean_free_path_1e-16_ohm_m2": 47.8, "lowest_plasma_frequency_eV": 1.44, "highest_plasma_frequency_eV": 1.68, "resistivity_times_mean_free_path_along_best_axis_1e-16_ohm_m2": 37.2, "resistivity_times_mean_free_path_along_worst_axis_1e-16_ohm_m2": 55.9}, "ground_state": {"method": "r²SCAN", "program": "dft", "energy_above_hull_meV_per_atom": 140, "magnetic_order": "antiferromagnetic"}, "notes_on_the_results": {"notes": ["The plasma frequency is 1.44 eV in the ab plane and 1.68 along c, with a root mean square of 1.52. On their own k-mesh, these sums have 0.54 states per eV and atom at the Fermi level.", "The resistivity times λ is 55.9 × 10⁻¹⁶ Ω m² in the ab plane and 37.2 along c, with a harmonic mean of 47.8."]}, "run_times": {"this_property": ["r²SCAN single point with band energies, 13 runs (18 atoms, 256 k-points, spin-polarised): from 92 s (bands at 35 k-points) to 8.9 min (bands at 320 k-points) on 16 vCPUs, summing to 58 min.", "BoltzTraP2, band interpolation and Boltzmann transport, 5 runs (18 atoms): from 3 s (16 bands, 86 irreducible k-points) to 20 s (16 bands, 1,836 irreducible k-points) on 4 vCPUs (AMD EPYC), summing to 37 s.", "Together these used 16 vCPU-hours."]}}